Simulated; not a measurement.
{"material": "amorphous Y₂O₃ on GaN", "family": "amorphous insulators on GaN and silicon carbide", "design": {"channel": "GaN", "host": "Y", "guest": null, "share": 0.1, "nitrogen": 0}, "what": "band alignment of amorphous Y₂O₃ on GaN(0001)", "method": "The line-up is the mean of 10 stacks in r²SCAN, and the insulator's edges are the median of 6 vibrating cells in dielectric-dependent PBE0. All were quenched with the learned potential PET-MAD. The channel's edges are HSE06's, with spin–orbit coupling. The code is our DFT code, but for the channel's lattice and spin–orbit shift and the permittivity, which are VASP's. The interfaces are abrupt, with no interlayer. A stack has a gap if r²SCAN gives it over 0.3 eV at its one k-point. The others are averaged in, and the barriers are unsound if they are the majority. The optical permittivity is from r²SCAN in VASP.", "check_against_measurements": {"summary": "Barriers for holes were compared with 18 photoemission values from three groups, mostly of simple oxides on GaN. A change of insulator within one group's values was 0.63 eV off, against 1.03 eV for predicting no change, but among the metal oxides alone it was hardly better than predicting no change. Barriers for electrons failed the same check (1.6 eV off, no better than no change), and oxynitrides, the interface's own dipole and the other properties are unchecked.", "properties": {"barrier for holes": {"bar": "missed, with an error in a change of 0.63 eV, where 0.5 was allowed and predicting no change gives 1.03", "least_change_taken_as_resolved": "0.65 eV"}}, "failed": {"barrier for electrons": "an error in a change of 1.63 eV, against a bar of 0.50 and 1.60 for predicting no change"}}, "caveats": ["The hybrid's gaps of these glasses can miss those of real films by about 2 eV either way. Silica's is 9.9 eV against a measured 8.9 (Afanas'ev and Stesmans, 2000), and MgO's barriers on GaN are 2.3 eV for holes and 0.1 for electrons, against a measured 1.2 and 2.8 (Supardan and colleagues, 2019)."], "caution": "Some of these results are doubtful; see the notes after them.", "percent_of_stacks_with_a_gap": 100.0, "channel_gap_ev": 3.154, "values": {"electron_barrier_ev": 1.429, "hole_barrier_ev": 0.878, "insulator_gap_ev": 5.461, "density_g_cm3": 4.997, "optical_permittivity": 3.81}, "standard_errors_of_sampling": {"electron_barrier_ev": 0.119, "hole_barrier_ev": 0.106, "insulator_gap_ev": 0.091, "density_g_cm3": 0.03, "optical_permittivity": 0.018}, "definitions": "The barrier for holes is the channel's valence edge less the insulator's, and that for electrons is the insulator's conduction edge less the channel's. By our own rule, the glass's valence edge passes over one filled level for every 20 anions, which in oxides usually puts it 0.2 to 0.7 eV under the highest, and with nitrogen can put it further. Its conduction edge passes over up to as many empty levels that are spread over fewer than ten atoms.", "notes_on_the_results": {"known_limit": "Against 12 measured cases on GaN and SiC, ten of this method's conduction edges were within about 0.8 eV, as often high as low. MgO's was about 3 eV too low, and that of an oxide of Al and Ti 1.5 eV too high. So a change in the barrier for electrons between insulators was no better than predicting none. "}, "run_times": ["r²SCAN and HSE06 on the channel's crystal in our DFT code (4 atoms): 11 s on 16 vCPUs (Intel Xeon).", "melt, quench and vibrations of the glass with PET-MAD, 6 runs (100 atoms): 794 to 1,457 s each on 4 vCPUs (AMD EPYC, Intel Xeon).", "r²SCAN relaxation of the glass in our DFT code, 6 runs (100 atoms): 71 to 793 s each on 16 vCPUs (AMD EPYC, Intel Xeon).", "levels of the glass in our DFT code, once with HSE06 and twice with dielectric-dependent PBE0, 6 runs (100 atoms): 268 to 374 s each on 16 vCPUs (AMD EPYC, Intel Xeon).", "melt and quench of the insulator on the channel with PET-MAD, 10 runs (282 atoms): 665 to 1,709 s each on 16 vCPUs (AMD EPYC, Intel Xeon).", "r²SCAN relaxation of the stack in our DFT code, 10 runs (372 atoms): 448 to 939 s each on 16 vCPUs (AMD EPYC, Intel Xeon)."]}